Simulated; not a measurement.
{"film": "Rh", "face": "Rh(111)", "precursor": "Rh(CH2CHCHCH2)Cp", "co_reactants": ["H2O2"], "abbreviations": {"CpH": "cyclopentadiene, C5H6", "Cp": "cyclopentadienyl, C5H5"}, "about": "A calculated cycle of thermal atomic layer deposition (ALD), in growth on one face of the film itself, so it says nothing of nucleation on another material. Its values are calculated, and use a measurement only where they say so. The precursor and the process may never have been tried, and volatility wasn't calculated. * marks an adsorbed species, (g) a gas and (s) a solid. Formulas show which atoms are joined, and no multiple bonds.", "caveat": "In rev-vdW-DF2's tests of this slab with Cl, CO and an adatom, a finer k-mesh than the energies' moved an energy of adsorption by up to 0.01 eV (0.6%), a wider cell (where the site was the same) by 0.04 eV (2.1%), and more held layers by 0.06 eV (3.0%), where the percentages are of those energies' mean size. The clean slab has no moment in rev-vdW-DF2, but r²SCAN+rVV10 has a magnetic state that is 3 meV an atom lower, which isn't used.", "series": ["Thermal ALD on Rh(111) with H2O2, in which the metal's precursor changes", "Thermal ALD on Rh(111) from Rh(CH2CHCHCH2)Cp, in which the co-reactant changes", "Thermal ALD from Rh(CH2CHCHCH2)Cp and H2O2, in which the film or its face changes"], "conditions": "Rh(CH2CHCHCH2)Cp at 10 Pa for 2 s, then H2O2 at 100 Pa for 10 s, each followed by 5 s in vacuum.", "method": {"slab": "The slab was cut from the crystal at rev-vdW-DF2's lattice (a = 3.811 Å), and is 6.6 Å thick, with its lowest 50% of atoms held.", "dft": "Plane-wave PAW DFT in our DFT code. Each adsorbed fragment and each step was calculated alone on a slab about 11 to 14 Å wide. Learned potentials proposed poses and paths, and rev-vdW-DF2 gave the structures and the adsorbates' harmonic vibrations. r²SCAN+rVV10, optB88-vdW and RPBE are single points on those. optB88-vdW is close kin to rev-vdW-DF2, so their agreement shows little. RPBE has no dispersion, and can leave a molecule unbound on those structures, which acts as a false barrier to its landing, so its kinetics means little for bulky precursors.", "network": "The steps were listed by rule: the loss of each ligand, the scissions of small fragments, chosen transfers of H and of ligands, and the ways to volatile products. A step outside that list may be faster. A metal complex or silane that any of our cycles doses is taken only in the pose in which it lands, even where a step makes it on the face. Some have a form that is lower by 0.2 to about 2 eV, so such a step can be far too slow. A larger ligand breaks down only by the one or two routes that a rough search with the learned potential PET-MAD found easiest, and takes H in one order. That choice matters: for one Ru precursor, adding other cycles' carbon fragments cut the growth 7 to 600 times, and the precursor's own deposition thousands of times.", "rates": "Harmonic transition-state theory, on the adsorbates' own modes less a saddle's lowest, with those under 50 cm⁻¹ raised to that, and ideal gases with their full entropy. There's no tunnelling, and equivalent paths count once. Diffusion and a molecule's landing in its adsorbed state are assumed to have no barrier. An atom joins or leaves a solid, with no barrier, as a bare adatom. On a flat face a lone one usually lies well above the solid, so the last ligand may leave more easily at a real step or island. A metal atom can also do so with one of the face's O, as at a kink, and in a further run with one halogen. Either can give etching, which may or may not be real. Where DFT's layers of a compound film's own elements, or of Al or Zn, gather into islands, atoms also pass straight between those and the solids, which can speed etching as well as growth, though a step's values are a lone adatom's. Other atoms first have to leave theirs.", "simulation": "Our own mean-field rate equations, with 15 sites a nm² and nothing fitted to measurements, ran from the clean face for up to 100 cycles. Residues can go on building up for thousands, so even a growth that isn't marked as still changing may later fall, or stop. By-products never return, one with a metal, Si or B but no C or H leaves no faster than its vapour pressure in that functional allows (where it isn't also a reactant, and the calculated solids and 100 Pa of O2 can make it up; RPBE's is often many powers of ten above the others', and can give false etching), and the face keeps its structure. In a cycle, residues stay on top and block the face, and a solid that their chemical potentials favour is only noted. The precursor was also run by itself, on the steps that all its cycles on this face share, and once more with its metal's carbides, nitrides, oxides and phosphides free to grow and one atomic layer of the film within reach. Any carbon of its own can also become graphite, with no barrier, in a third such run, and in no other. In those three its own O, and its N except on a nitride, are crowded as its other fragments are. No other solid has a surface of its own, so the model can miss the growth of an oxide that ends a real window. The cycles ended sooner only where they repeated exactly, or were very slow to integrate. Any others are marked as still changing if their deposit varied by over 5% plus 0.005 atoms a nm² in the last 30, unless they swing. A swing's mean can depend on the time steps. Bare foreign adatoms that are under 1e-20 a site name no solid, unless the face also holds islands of them, or bare carbon chains.", "crowding": "A fragment's binding weakens as in DFT's layers of it, or of one with the same two or more atoms other than H, and steeply beyond the densest, which a small cell can make too sharp for a large ligand. Any other, and NH3, is raised by the layer's spreading pressure times its van der Waals footprint, and if it's volatile by at most its binding. Any attraction in DFT's layers is left out, unless single atoms gather into islands. A gas with a calculated vapour pressure counts as volatile above 1e-4 Pa, a sharp switch that can itself start or stop the growth. Only this cycle's own layers lend their curves, so another cycle on this face may crowd the same fragment differently. A molecule that may lie on top of the layer takes almost no room, so one that evaporates slowly can pile up past a layer. A metal complex's saddle is raised as its reactants are, and any other by the mean of its two sides. There are no hydrogen bonds between unlike species, so NH3 and H2O are hindered too much. In 5678 of our rev-vdW-DF2 calculations of a fragment or a saddle in a layer of another, made after this rule was chosen, the mean rise was 0.52 eV, and 0.80 eV by this rule, whose mean error was 0.50 eV (77% of the rises' mean size). 40% of those layers were of O, CO, Cl or F, and 75% on pure metals. A full layer can jam, since a step's products need their whole size in it, which can give a false lack of growth. Growth can be very sensitive to those sizes: making one residue 7% smaller cut one cycle's a hundredfold, and giving fragments that differ only in H their own sizes, in place of one, moved some onsets by over 200 K, in several functionals alike. The model also assumes that H crowds only H, that bare metal atoms crowd only each other, that a co-reactant's own O, N, halogen, Si, B, Al or Zn species crowd only each other (but for O beside a halide or oxide precursor), and that all the rest crowd each other. In DFT's layers those groups do crowd each other. The assumption stands in for a real layer's defects and for reactions on top of it, so the groups' amounts can add up to more than a real face holds. One further run has a single group. Where a layer was calculated in two cells, and its lone fragment binds more strongly in the wider one than in the narrower, that gain counts as part of the crowding here, also for the fragments that take its curve, and so isn't in the printed steps."}, "checks_against_measurements": ["This model missed our pass mark against published processes (70% of each outcome right, and temperatures within 50 K, better than guessing their median and 75% in order). So did an earlier version, whose cases guided its changes. It ran at its own doses, on flat faces, and is fitted to no case, but wasn't built blind to any. Growth counted, self-limited or not, at any temperature that the paper tried, unless one foreign solid stayed favoured. The figures are rev-vdW-DF2's. Its new cases are too few for a pass. Of 6 processes that grew the metal, it grew it in 3, but all of those are just old cases with one more dose. In 6 that grew an oxide or a nitride, it grew no metal, but nothing else either. For 7 precursors, its temperatures of decomposition were a mean 219 K from the published ones (42% of the absolute temperature; +162 K with its sign), or 120 K (23%; +40 K) if their carbon can become graphite, against 85 K for guessing their median. Many of the published ones are only upper bounds, and one is disputed. On the old cases, which are no test of the changes, it grew the metal in 19 of the 24 that did (RPBE in 4, and rev-vdW-DF2 in 2 if every adsorbate crowds every other), and wrongly in 3 of the 11 that didn't. It was off by 78 K (16%; +58 K) in 18 lowest reported temperatures of growth, against 47 K for guessing, and by 267 K (50%; +255 K) in 8 of decomposition, or 126 K (24%; +37 K) with graphite, against 86 K. Temperatures outside 50 to 650 °C count as those ends, and without graphite 9 of the 15 precursors didn't decompose below 650 °C. Most of the processes that grew the metal burn the ligands of Ru, Rh or Ir, and none confirms the model's growth from a chloride, or of a silicide or an aluminide.", "Against the tabulated enthalpies of 26 whole reactions of 12 precursors (halides, carbonyls and RuO₄), for each molecule of precursor, the mean absolute error was 1.57 eV (47% of the mean size) in rev-vdW-DF2, 1.59 (47%) in r²SCAN+rVV10, 1.94 (57%) in optB88-vdW and 1.76 (52%) in RPBE. Every one was too far uphill in every method, so the methods' spread doesn't show this error. VASP repeated three of them in all but RPBE, and was a further 0.05 to 0.36 eV uphill (2% to 13% of the error). In rev-vdW-DF2, 93 differences between them of over 0.3 eV (5.1 on average) were 15% off, and 95% had the right sign. So rev-vdW-DF2 missed our pass mark (0.5 eV and 15%). For 3 that burn two precursors' ligands, the mean absolute error was 5.53 eV (8.9% of the mean size) in rev-vdW-DF2, 4.46 (7.1%) in r²SCAN+rVV10, 5.67 (9.1%) in optB88-vdW and 4.88 (7.8%) in RPBE. So rev-vdW-DF2 missed our pass mark (the same).", "Against 15 barriers of small molecules on Ru, Rh, Ir and NiAl, derived from measurements (three are those of functionals that match molecular beams, one of them RPBE), the mean absolute error was 0.41 eV (46% of the mean size) in rev-vdW-DF2, 0.50 (55%) in r²SCAN+rVV10, 0.35 (39%) in optB88-vdW and 0.16 (18%) in RPBE. On average rev-vdW-DF2 put the 7 from the gas 0.56 eV (77%) too low, the 5 splittings on the surface 0.29 eV (31%) too low and the 3 recombinations 0.28 eV (22%) too high. In rev-vdW-DF2, 29 differences between them of over 0.2 eV (0.87 on average) were 58% off, and 86% had the right sign. So rev-vdW-DF2 missed our pass mark (0.2 eV and 25%, with differences under 50% off and 85% right in sign). RPBE met it. Trends between faces are barely tested. No measured case had a halogen, a precursor or a large ligand, or was on Mo or a silicide.", "Against 9 binding energies of H, O and small molecules on Ru, Rh and Ir, derived from measurements, the mean absolute error was 0.33 eV (29% of the mean size) in rev-vdW-DF2, 0.49 (43%) in r²SCAN+rVV10, 0.33 (29%) in optB88-vdW and 0.29 (25%) in RPBE. In rev-vdW-DF2, all of them were too strong. RPBE's error is mostly that of NH₃ and two alkanes, which it binds too weakly or not at all. In rev-vdW-DF2, 7 differences between them of over 0.2 eV (0.61 on average) were 25% off, and 100% had the right sign. So rev-vdW-DF2 missed our pass mark (0.2 eV and 25%, with differences under 50% off and 85% right in sign). Trends between faces are barely tested. No measured case had a halogen, a precursor or a large ligand, or was on Mo or a compound."], "this_network": {"fragments": 99, "steps": {"with a saddle": 182, "with no saddle on their lowest proposed path": 1, "with an estimated top": 6, "left out for want of a value": 1}, "layers": 13, "left_out": ["CH2* + O* → CH* + OH*"]}, "how_steps_are_given": "Each functional's list is the reaction energy and the barrier (electronic, in eV), and log10 of the rate constant per second at 200, 300 and 400 °C. All are for the bare face, and count from reactants that lie apart, so crowding changes them. A rate is the constant times each reactant's coverage, and a landing's is for one site at its dose's pressure. The bonds and the prefactor are rev-vdW-DF2's, and the prefactor goes with the electronic barrier at 300 °C. The lists of fastest steps rank only scissions, chosen transfers and desorption, and not additions or most other reverse steps, which may be faster.", "cycle": {"simulation": "rev-vdW-DF2's at 300 °C", "outcome": "self-limited growth", "its last cycle's balance for each Rh atom, to two figures, without traces but with side reactions, which an endless supply of gas can make huge": "Rh(CH2CHCHCH2)Cp(g) + 43 H2O2(g) → Rh(s) + 0.13 CpH(g) + 7.2 CO2(g) + 1.1 CO(g) + 3.9 H2(g) + 13 O2(g) + 44 H2O(g)", "route": "One closed route along that cycle's net flows, for one unit of Rh. Others run beside it, so its net reaction needn't be the balance.", "net": {"reaction": "Rh(CH2CHCHCH2)Cp(g) + 47/2 H2O2(g) → Rh(s) + 9 CO2(g) + 29 H2O(g)", "electronic energy, and free energy at 200, 300 and 400 °C with each gas at 1 bar, in eV": {"rev-vdW-DF2": [-73.9, -82.96, -84.76, -86.51], "r²SCAN+rVV10": [-76.51, -85.57, -87.37, -89.12], "optB88-vdW": [-73.84, -82.9, -84.71, -86.45], "RPBE": [-75.66, -84.72, -86.52, -88.27]}, "agreement": "The functionals agree on the sign at 300 °C, where they differ by up to 2.66 eV, or 3% of its mean size.", "by_other_methods": {"about": "Enthalpy at 298 K, partly from measurement. The gases and the solid's free atoms are in each method, in Gaussians, with rev-vdW-DF2's vibrations. The atoms condense by their elements' measured enthalpies of sublimation (CRC Handbook, 2000), and a compound forms from its elements in rev-vdW-DF2. It has no spin–orbit coupling, whose lowering of a heavy atom would put deposition further downhill. No rate or simulation uses it. Against the tabulated enthalpies of 12 reductions of gaseous halides and oxides by H₂, the mean absolute error was 0.46 eV (20% of the mean size) in ωB97M-V, 0.55 (23%) in ωB97M(2) and 0.35 (15%) in CCSD(T). So ωB97M-V missed our pass mark (0.5 eV and 15%). On the 26 reactions by which the slabs' methods were checked, the mean absolute error was 0.72 eV (21% of the mean size) in ωB97M-V, 0.85 (25%) in ωB97M(2) and 0.32 (9.4%) in CCSD(T). On the 3 that burn ligands, the mean absolute error was 1.68 eV (2.7% of the mean size) in ωB97M-V, 1.68 (2.7%) in ωB97M(2) and 0.32 (2.1%) in CCSD(T) (on the 1 that gave a value). No scored case had Rh or Ir.", "enthalpy_at_25_°C_eV": {"CCSD(T)": -79.15, "ωB97M-V": -78.26, "ωB97M(2)": -78.86}}}, "doses": [{"dose": "Rh(CH2CHCHCH2)Cp", "sum": "Rh(CH2CHCHCH2)Cp(g) + 3 O* → Rh(s) + CCHCHCHC* + CCHCHC* + 3 H2O(g)", "steps": [{"step": "Rh(CH2CHCHCH2)Cp(g) → Rh(CH2CHCHCH2)(Cp)*", "rev-vdW-DF2": [-2.83, 0.0, 3.7, 3.7, 3.7], "r²SCAN+rVV10": [-3.29, 0.0, 3.7, 3.7, 3.7], "optB88-vdW": [-2.8, 0.0, 3.7, 3.7, 3.7], "RPBE": [-0.57, 0.0, 3.7, 3.7, 3.5]}, {"step": "Rh(CH2CHCHCH2)(Cp)* → Rh(CH2CHCHCH2)* + (Cp)*", "rev-vdW-DF2": [-0.59, 0.0, 12.3, 12.3, 12.3], "r²SCAN+rVV10": [-0.69, 0.0, 12.3, 12.3, 12.3], "optB88-vdW": [-0.6, 0.0, 12.5, 12.5, 12.4], "RPBE": [-0.5, 0.0, 12.6, 12.6, 12.5], "bonds_at_the_saddle": "Rh–C 2.68 Å", "log10_prefactor": 12.3}, {"step": "(Cp)* → CHCHCHCHCH*", "rev-vdW-DF2": [0.36, 1.14, 1.6, 3.6, 5.0], "r²SCAN+rVV10": [0.31, 1.17, 1.3, 3.3, 4.8], "optB88-vdW": [0.44, 1.2, 0.9, 3.0, 4.5], "RPBE": [0.47, 1.23, 0.6, 2.8, 4.3], "bonds_at_the_saddle": "C–C 1.99 Å", "log10_prefactor": 13.6}, {"step": "Rh(CH2CHCHCH2)* → Rh(CH2CHCHCH)* + H*", "rev-vdW-DF2": [-0.21, 0.44, 9.5, 10.0, 10.4], "r²SCAN+rVV10": [-0.3, 0.39, 10.0, 10.5, 10.8], "optB88-vdW": [-0.1, 0.59, 7.9, 8.7, 9.3], "RPBE": [0.11, 0.63, 7.4, 8.3, 8.9], "bonds_at_the_saddle": "C–H 1.60 Å", "log10_prefactor": 13.9}, {"step": "Rh(CH2CHCHCH)* → Rh* + CH2CHCHCH*", "rev-vdW-DF2": [0.23, 0.53, 7.6, 8.6, 9.2], "r²SCAN+rVV10": [0.28, 0.53, 7.5, 8.5, 9.2], "optB88-vdW": [0.24, 0.55, 7.3, 8.3, 9.0], "RPBE": [0.22, 0.6, 6.8, 7.9, 8.6], "bonds_at_the_saddle": "Rh–C 2.73 Å", "log10_prefactor": 13.2}, {"step": "CHCHCHCHCH* → CHCHCHCHC* + H*", "rev-vdW-DF2": [-0.25, 0.33, 10.6, 11.1, 11.4], "r²SCAN+rVV10": [-0.31, 0.31, 10.8, 11.2, 11.5], "optB88-vdW": [-0.2, 0.38, 10.0, 10.6, 11.0], "RPBE": [-0.22, 0.37, 10.2, 10.7, 11.1], "bonds_at_the_saddle": "C–H 1.57 Å", "log10_prefactor": 13.9}, {"step": "CHCHCHCHC* → CCHCHCHC* + H*", "rev-vdW-DF2": [-0.23, 0.39, 10.6, 11.1, 11.6], "r²SCAN+rVV10": [-0.3, 0.35, 11.0, 11.5, 11.9], "optB88-vdW": [-0.21, 0.42, 10.2, 10.8, 11.3], "RPBE": [-0.27, 0.37, 10.8, 11.3, 11.7], "bonds_at_the_saddle": "C–H 1.50 Å", "log10_prefactor": 14.5}, {"step": "CH2CHCHCH* → CH2CHCHC* + H*", "rev-vdW-DF2": [-0.17, 0.39, 10.1, 10.7, 11.1], "r²SCAN+rVV10": [-0.27, 0.33, 10.7, 11.2, 11.5], "optB88-vdW": [-0.09, 0.47, 9.2, 9.9, 10.4], "RPBE": [-0.13, 9.6, 10.2, 10.7], "bonds_at_the_saddle": "C–H 1.56 Å", "log10_prefactor": 14.1}, {"step": "CH2CHCHC* → CHCHCHC* + H*", "rev-vdW-DF2": [-0.03, 0.61, 7.8, 8.7, 9.3], "r²SCAN+rVV10": [-0.11, 0.59, 8.1, 8.9, 9.5], "optB88-vdW": [0.13, 0.73, 6.5, 7.6, 8.4], "RPBE": [0.15, 0.76, 6.3, 7.4, 8.2], "bonds_at_the_saddle": "C–H 1.62 Å", "log10_prefactor": 14.1}, {"step": "CHCHCHC* → CCHCHC* + H*", "rev-vdW-DF2": [-0.25, 0.33, 10.8, 11.2, 11.5], "r²SCAN+rVV10": [-0.31, 0.3, 11.0, 11.4, 11.7], "optB88-vdW": [-0.21, 0.38, 10.2, 10.7, 11.1], "RPBE": [-0.23, 0.36, 10.4, 10.9, 11.3], "bonds_at_the_saddle": "C–H 1.57 Å", "log10_prefactor": 14.1}, {"step": "Rh* → Rh(s)", "reaction_energy_eV": {"rev-vdW-DF2": -1.55, "r²SCAN+rVV10": -1.62, "optB88-vdW": -1.47, "RPBE": -1.36}}, {"step": "H* + O* → OH*", "times": "6", "rev-vdW-DF2": [0.29, 1.29, 0.6, 2.9, 4.5], "r²SCAN+rVV10": [0.29, 1.4, -0.6, 1.9, 3.7], "optB88-vdW": [0.25, 1.3, 0.4, 2.8, 4.4], "RPBE": [0.3, 1.27, 0.8, 3.1, 4.7], "bonds_at_the_saddle": "O–H 1.36 Å", "log10_prefactor": 14.2}, {"step": "2 OH* → H2O* + O*", "times": "3", "rev-vdW-DF2": [-0.26, 0.11, 12.1, 12.2, 12.2], "r²SCAN+rVV10": [-0.11, 0.26, 10.5, 10.9, 11.1], "optB88-vdW": [-0.26, 0.11, 12.1, 12.2, 12.2], "RPBE": [-0.53, 0.0, 13.0, 13.1, 13.1], "bonds_at_the_saddle": "O–H 1.32 Å, H–O 1.14 Å", "log10_prefactor": 13.2}, {"step": "H2O* → H2O(g)", "times": "3", "rev-vdW-DF2": [0.5, 0.5, 10.1, 10.8, 11.3], "r²SCAN+rVV10": [0.64, 0.64, 8.6, 9.6, 10.2], "optB88-vdW": [0.51, 0.51, 10.0, 10.7, 11.2], "RPBE": [0.08, 0.08, 13.0, 13.1, 13.1], "log10_prefactor": 15.2}]}, {"dose": "H2O2", "sum": "CCHCHCHC* + CCHCHC* + 47/2 H2O2(g) → 9 CO2(g) + 26 H2O(g) + 3 O*", "steps": [{"step": "H2O2(g) → H2O2*", "times": "47/2", "rev-vdW-DF2": [-0.63, 0.0, 5.1, 5.1, 5.1], "r²SCAN+rVV10": [-0.79, 0.0, 5.1, 5.1, 5.1], "optB88-vdW": [-0.66, 0.0, 5.1, 5.1, 5.1], "RPBE": [-0.07, 0.0, 3.1, 3.1, 3.2]}, {"step": "H2O2* → 2 OH*", "times": "47/2", "rev-vdW-DF2": [-2.84, 0.04, 12.0, 12.1, 12.1], "r²SCAN+rVV10": [-3.21, 0.04, 12.0, 12.0, 12.1], "optB88-vdW": [-2.83, 0.03, 12.0, 12.1, 12.1], "RPBE": [-2.35, 0.1, 11.3, 11.5, 11.6], "bonds_at_the_saddle": "O–O 1.52 Å", "log10_prefactor": 12.4}, {"step": "2 OH* → H2O* + O*", "times": "26", "values": "as above"}, {"step": "CCHCHCHC* + O* → CCHCHCHCO*", "rev-vdW-DF2": [0.28, 1.66, -4.6, -1.5, 0.6], "r²SCAN+rVV10": [0.32, 1.81, -6.2, -2.8, -0.5], "optB88-vdW": [0.32, 1.68, -4.8, -1.7, 0.5], "RPBE": [0.29, 1.7, -5.0, -1.9, 0.4], "bonds_at_the_saddle": "C–O 1.89 Å", "log10_prefactor": 13.1}, {"step": "CCHCHCHCO* → CHCHCHC* + CO*", "rev-vdW-DF2": [-0.66, 0.7, 6.7, 8.0, 8.8], "r²SCAN+rVV10": [-0.68, 0.77, 6.0, 7.3, 8.3], "optB88-vdW": [-0.6, 0.71, 6.6, 7.9, 8.8], "RPBE": [-0.77, 0.53, 8.6, 9.5, 10.1], "bonds_at_the_saddle": "C–C 1.82 Å", "log10_prefactor": 14.1}, {"step": "CHCHCHC* → CCHCHC* + H*", "values": "as above"}, {"step": "CCHCHC* + O* → CCHCHCO*", "times": "2", "rev-vdW-DF2": [0.0, 1.73, -4.7, -1.5, 0.8], "r²SCAN+rVV10": [0.07, 1.94, -6.9, -3.3, -0.8], "optB88-vdW": [-0.02, 1.65, -3.8, -0.8, 1.4], "RPBE": [-0.1, 1.61, -3.4, -0.4, 1.7], "bonds_at_the_saddle": "C–O 1.89 Å", "log10_prefactor": 13.8}, {"step": "CCHCHCO* → CHCHC* + CO*", "times": "2", "rev-vdW-DF2": [0.87, 4.9, 6.5, 7.6], "r²SCAN+rVV10": [-0.47, 0.92, 4.3, 6.0, 7.2], "optB88-vdW": [-0.42, 0.87, 4.9, 6.5, 7.6], "RPBE": [-0.56, 0.68, 6.9, 8.1, 9.0], "bonds_at_the_saddle": "C–C 1.80 Å", "log10_prefactor": 14.1}, {"step": "CHCHC* → CCHC* + H*", "times": "2", "rev-vdW-DF2": [0.23, 0.75, 6.4, 7.6, 8.4], "r²SCAN+rVV10": [0.19, 0.75, 6.4, 7.6, 8.4], "optB88-vdW": [0.32, 0.84, 5.5, 6.8, 7.8], "RPBE": [0.29, 0.81, 5.8, 7.1, 8.0], "bonds_at_the_saddle": "C–H 1.63 Å", "log10_prefactor": 14.2}, {"step": "CCHC* → CHC* + C*", "times": "2", "rev-vdW-DF2": [-0.02, 1.13, 2.1, 4.2, 5.6], "r²SCAN+rVV10": [-0.18, 1.13, 2.2, 4.2, 5.6], "optB88-vdW": [0.04, 1.13, 2.2, 4.2, 5.6], "RPBE": [0.07, 1.18, 1.6, 3.7, 5.2], "bonds_at_the_saddle": "C–C 2.15 Å", "log10_prefactor": 14.1}, {"step": "CHC* → CH* + C*", "times": "2", "rev-vdW-DF2": [-0.45, 0.87, 3.6, 5.2, 6.3], "r²SCAN+rVV10": [-0.57, 0.85, 3.9, 5.4, 6.5], "optB88-vdW": [-0.45, 0.86, 3.7, 5.2, 6.3], "RPBE": [-0.42, 0.87, 3.6, 5.1, 6.3], "bonds_at_the_saddle": "C–C 2.29 Å", "log10_prefactor": 12.8}, {"step": "H2O* → H2O(g)", "times": "26", "values": "as above"}, {"step": "CH* → C* + H*", "times": "2", "rev-vdW-DF2": [0.28, 1.03, 3.5, 5.2, 6.4], "r²SCAN+rVV10": [0.17, 0.98, 3.9, 5.6, 6.8], "optB88-vdW": [0.35, 1.09, 2.8, 4.6, 5.9], "RPBE": [0.37, 1.1, 2.7, 4.5, 5.9], "bonds_at_the_saddle": "C–H 1.61 Å", "log10_prefactor": 14.2}, {"step": "C* + O* → CO*", "times": "6", "rev-vdW-DF2": [-0.96, 1.84, -6.1, -2.7, -0.3], "r²SCAN+rVV10": [-0.79, 2.03, -8.2, -4.4, -1.8], "optB88-vdW": [-1.0, 1.84, -6.1, -2.7, -0.3], "RPBE": [-1.24, 1.8, -5.7, -2.4, 0.0], "bonds_at_the_saddle": "C–O 1.86 Å", "log10_prefactor": 13.5}, {"step": "CO* + O* → CO2*", "times": "9", "rev-vdW-DF2": [0.95, 1.43, -2.1, 0.6, 2.5], "r²SCAN+rVV10": [1.12, 1.54, -3.2, -0.3, 1.7], "optB88-vdW": [0.86, 1.39, -1.6, 1.0, 2.9], "RPBE": [0.38, 1.36, -1.2, 1.3, 3.1], "bonds_at_the_saddle": "O–C 1.78 Å", "log10_prefactor": 13.2}, {"step": "CO2* → CO2(g)", "times": "9", "rev-vdW-DF2": [0.17, 0.17, 12.3, 12.4, 12.5], "r²SCAN+rVV10": [0.27, 0.27, 11.3, 11.6, 11.8], "optB88-vdW": [0.23, 0.23, 11.7, 11.9, 12.1], "RPBE": [-0.11, 0.0, 13.0, 13.1, 13.1], "log10_prefactor": 14.0}, {"step": "H* + O* → OH*", "times": "5", "values": "as above"}]}]}, "competing_reactions": {"fastest_steps_of_each_reactant_and_ligand": {"Rh(CH2CHCHCH2)(Cp)*": [{"step": "Rh(CH2CHCHCH2)(Cp)* → Rh(CH2CHCHCH2)* + (Cp)*", "values": "as above"}, {"step": "Rh(CH2CHCHCH2)(Cp)* → Rh(cyclo[CCHCHCHCH])(CH2CHCHCH2)* + H*", "rev-vdW-DF2": [-0.86, 0.54, 8.0, 8.8, 9.4], "r²SCAN+rVV10": [-1.03, 0.54, 7.9, 8.8, 9.3], "optB88-vdW": [-0.76, 0.58, 7.6, 8.4, 9.1], "RPBE": [-0.59, 0.69, 6.4, 7.4, 8.2], "bonds_at_the_saddle": "C–H 1.60 Å", "log10_prefactor": 13.5}, {"step": "Rh(CH2CHCHCH2)(Cp)* → Rh(CH2CHCHCH)(Cp)* + H*", "note": "Its top is the highest of several saddles.", "rev-vdW-DF2": [-0.66, 0.63, 7.7, 8.6, 9.2], "r²SCAN+rVV10": [-0.72, 0.57, 8.3, 9.0, 9.6], "optB88-vdW": [-0.61, 0.76, 6.3, 7.4, 8.1], "RPBE": [-0.7, 0.95, 4.3, 5.7, 6.7], "bonds_at_the_saddle": "C–H 1.59 Å", "log10_prefactor": 14.1}, {"step": "Rh(CH2CHCHCH2)(Cp)* → Rh(CH2CHCHCH2)Cp(g)", "rev-vdW-DF2": [2.83, 2.83, -12.5, -7.3, -3.7], "r²SCAN+rVV10": [3.29, 3.29, -17.4, -11.3, -7.1], "optB88-vdW": [2.8, 2.8, -12.2, -7.0, -3.4], "RPBE": [0.57, 0.57, 11.6, 12.6, 13.1], "log10_prefactor": 17.6}], "H2O2*": [{"step": "H2O2* → 2 OH*", "values": "as above"}, {"step": "H2O2* → H2O2(g)", "rev-vdW-DF2": [0.63, 0.63, 9.1, 10.2, 10.9], "r²SCAN+rVV10": [0.79, 0.79, 7.4, 8.8, 9.7], "optB88-vdW": [0.66, 0.66, 8.9, 9.9, 10.7], "RPBE": [0.07, 0.07, 13.0, 13.1, 13.1], "log10_prefactor": 15.7}, {"step": "H2O2* → OOH* + H*", "note": "Its top isn't a converged saddle, but is held where a learned potential's was. In DFT further bonds parted beyond its top.", "rev-vdW-DF2": [-0.26, 9.1, 9.6, 10.0], "r²SCAN+rVV10": [-0.25, 0.42, 9.2, 9.7, 10.0], "optB88-vdW": [-0.24, 0.48, 8.6, 9.2, 9.6], "RPBE": [-0.1, 0.68, 6.5, 7.4, 8.1], "log10_prefactor": 13.4}], "CH2CHCHCH2*": [{"step": "CH2CHCHCH2* → CH2CHCCH2* + H*", "rev-vdW-DF2": [-0.04, 9.8, 10.3, 10.7], "r²SCAN+rVV10": [-0.06, 9.8, 10.3, 10.7], "optB88-vdW": [0.06, 0.53, 8.7, 9.5, 10.0], "RPBE": [0.1, 0.58, 8.2, 9.0, 9.6], "bonds_at_the_saddle": "C–H 1.61 Å", "log10_prefactor": 14.1}, {"step": "CH2CHCHCH2* → CH2CHCHCH* + H*", "rev-vdW-DF2": [-0.11, 0.5, 8.8, 9.5, 10.0], "r²SCAN+rVV10": [-0.14, 0.5, 8.7, 9.4, 9.9], "optB88-vdW": [-0.01, 0.6, 7.7, 8.6, 9.2], "RPBE": [0.05, 0.65, 7.2, 8.1, 8.8], "bonds_at_the_saddle": "C–H 1.59 Å", "log10_prefactor": 13.8}, {"step": "CH2CHCHCH2* + O* → CH2CHCCH2* + OH*", "rev-vdW-DF2": [0.25, 1.4, 0.0, 2.3, 3.9], "r²SCAN+rVV10": [0.23, 1.5, -1.0, 1.5, 3.2], "optB88-vdW": [0.31, 1.49, -1.0, 1.5, 3.3], "RPBE": [0.4, 1.58, -1.9, 0.8, 2.6], "bonds_at_the_saddle": "C–H 1.46 Å, H–O 1.27 Å", "log10_prefactor": 14.6}, {"step": "CH2CHCHCH2* → CH2CHCHCH2(g)", "rev-vdW-DF2": [2.32, 2.32, -6.1, -2.0, 1.0], "r²SCAN+rVV10": [2.73, 2.73, -10.5, -5.5, -2.1], "optB88-vdW": [2.23, 2.23, -5.2, -1.1, 1.7], "RPBE": [0.99, 0.99, 8.0, 9.7, 10.9], "log10_prefactor": 18.4}], "(Cp)*": [{"step": "(Cp)* → cyclo[CCHCHCHCH]* + H*", "rev-vdW-DF2": [0.69, 1.13, 2.8, 4.7, 6.0], "r²SCAN+rVV10": [0.66, 1.16, 2.6, 4.5, 5.9], "optB88-vdW": [0.74, 1.19, 2.3, 4.2, 5.6], "RPBE": [0.74, 1.19, 2.3, 4.2, 5.6], "bonds_at_the_saddle": "C–H 1.71 Å", "log10_prefactor": 14.7}, {"step": "(Cp)* → CHCHCHCHCH*", "values": "as above"}, {"step": "(Cp)* + O* → cyclo[CCHCHCHCH]* + OH*", "rev-vdW-DF2": [0.98, 1.73, -3.6, -0.7, 1.5], "r²SCAN+rVV10": [0.95, 1.82, -4.6, -1.4, 0.8], "optB88-vdW": [1.0, 1.76, -4.0, -0.9, 1.2], "RPBE": [1.04, 1.77, -4.0, -1.0, 1.2], "bonds_at_the_saddle": "C–H 1.57 Å, H–O 1.13 Å", "log10_prefactor": 14.6}]}, "the_precursor_alone": {"about": "One dose and purge of the precursor on the clean face at 400 °C, in rev-vdW-DF2's simulation.", "gases_given_off_less_taken_up_per_nm2": {"H2(g)": 5.2, "Rh(CH2CHCHCH2)Cp(g)": -1.8, "CpH(g)": 0.04, "CH2CHCHCH2(g)": 0.021}, "left_on_each_nm2": {"CCHCHCHC*": 1.8, "CCHCHC*": 1.7}, "one_of_its_routes": "Rh(CH2CHCHCH2)Cp(g) → Rh(s) + CCHCHCHC* + CCHCHC* + 3 H2(g)", "steps": [{"step": "Rh(CH2CHCHCH2)Cp(g) → Rh(CH2CHCHCH2)(Cp)*", "values": "as above"}, {"step": "Rh(CH2CHCHCH2)(Cp)* → Rh(CH2CHCHCH2)* + (Cp)*", "values": "as above"}, {"step": "(Cp)* → CHCHCHCHCH*", "values": "as above"}, {"step": "Rh(CH2CHCHCH2)* → Rh(CH2CHCHCH)* + H*", "values": "as above"}, {"step": "Rh(CH2CHCHCH)* → Rh* + CH2CHCHCH*", "values": "as above"}, {"step": "CHCHCHCHCH* → CHCHCHCHC* + H*", "values": "as above"}, {"step": "CHCHCHCHC* → CCHCHCHC* + H*", "values": "as above"}, {"step": "CH2CHCHCH* → CH2CHCHC* + H*", "values": "as above"}, {"step": "CH2CHCHC* → CHCHCHC* + H*", "values": "as above"}, {"step": "CHCHCHC* → CCHCHC* + H*", "values": "as above"}, {"step": "2 H* → H2*, with no saddle by assumption", "times": "3", "note": "Many starts of H2* fell apart as they relaxed on the learned potential PET-MAD, so the simulation lets it split and rejoin with no saddle, beside any path that has one. DFT didn't test that.", "reaction_energy_eV": {"rev-vdW-DF2": 0.57, "r²SCAN+rVV10": 0.62, "optB88-vdW": 0.53, "RPBE": 0.53}}, {"step": "H2* → H2(g)", "times": "3", "rev-vdW-DF2": [0.47, 0.47, 9.4, 10.2, 10.7], "r²SCAN+rVV10": [0.65, 0.65, 7.4, 8.6, 9.3], "optB88-vdW": [0.39, 0.39, 10.3, 10.9, 11.3], "RPBE": [0.22, 0.22, 12.0, 12.3, 12.6], "log10_prefactor": 14.3}, {"step": "Rh* → Rh(s)", "values": "as above"}]}, "by_thermodynamics": {"about": "Each reactant's most favourable overall reaction by itself or with the film, whatever its rate, among the calculated solids and this network's gases, by rev-vdW-DF2's free energy at 300 °C.", "Rh(CH2CHCHCH2)Cp": {"reaction": "Rh(CH2CHCHCH2)Cp(g) → Rh(s) + 25/4 C(s) + 11/4 CH4(g)", "electronic energy, and free energy at 200, 300 and 400 °C with each gas at 1 bar, in eV": {"rev-vdW-DF2": [-4.74, -5.7, -5.88, -6.05], "r²SCAN+rVV10": [-4.87, -5.83, -6.01, -6.18], "optB88-vdW": [-4.88, -5.84, -6.02, -6.19], "RPBE": [-3.77, -4.73, -4.91, -5.08]}, "agreement": "The functionals agree on the sign at 300 °C, where they differ by up to 1.11 eV, or 19% of its mean size."}, "H2O2": {"reaction": "1/2 Rh(s) + H2O2(g) → 1/2 RhO2(s) + H2O(g)", "electronic energy, and free energy at 200, 300 and 400 °C with each gas at 1 bar, in eV": {"rev-vdW-DF2": [-2.43, -2.3, -2.27, -2.24], "r²SCAN+rVV10": [-2.66, -2.53, -2.5, -2.47], "optB88-vdW": [-2.54, -2.41, -2.38, -2.35], "RPBE": [-2.05, -1.92, -1.89, -1.86]}, "agreement": "The functionals agree on the sign at 300 °C, where they differ by up to 0.61 eV, or 27% of its mean size."}}, "decomposition_in_the_gas": {"method": "Single points in Gaussian bases in our DFT code, on PBE0-D3(BJ) structures, for the single steps that a search with the learned potential OrbMol-v2 found likeliest. Saddles have transition-state theory's rates, and bonds that break without one a ceiling, from rejoining at every collision. The rates are for 10 Pa of the vapour in 100 Pa of N2, and are forward ones alone, so less is lost where the products rejoin. Surfaces, chains and routes of several steps aren't counted, and can be far faster. Against 5 measured rates of silanes' and aluminium alkyls' eliminations at high pressure, the rates were off by a mean factor of 18.1 in ωB97M-V, 19.8 in PBE0-D3(BJ) and 86.0 in r²SCAN-D4. As free-energy barriers, in ωB97M-V, 8 differences between them of over 0.2 eV (0.68 on average) were 29% off, and 100% had the right sign. So ωB97M-V missed our pass mark (tenfold, with differences under 50% off and 85% right in sign). No transition metal's rate was checked, nor the slowing at low pressure. These rates aren't in the simulation.", "Rh(CH2CHCHCH2)Cp": {"fastest_at_400_°C": "Rh(CH2CHCHCH2)Cp → RhCp + CH2CHCHCH2", "doubts": ["Some of these results are doubtful; see the notes after them."], "log10 of a ceiling on the calculated channels' forward rate per second at 200, 300 and 400 °C": {"ωB97M-V": [-13.3, -7.4, -3.3], "PBE0-D3(BJ)": [-15.5, -9.2, -4.9], "r²SCAN-D4": [-17.8, -11.2, -6.5], "ωB97M(2)": [-20.0, -13.0, -8.1], "CCSD(T)": [-18.4, -11.7, -6.9]}, "notes_on_the_results": {"doubts": ["The fastest channel, Rh(CH2CHCHCH2)Cp → RhCp + CH2CHCHCH2, needs a change of spin, so its real rate may be lower by many powers of ten.", "ωB97M-V's energy of Rh(CH2CHCHCH2)Cp → RhCp + CH2CHCHCH2 is 47 kJ/mol below CCSD(T)'s 361 (both electronic), so the main value is unsure."]}}, "H2O2": {"fastest_at_400_°C": "H2O2 → 2 OH", "doubts": ["The total lacks H2O2 → H2 + O2, which has no rate but may be faster."], "log10 of a ceiling on the calculated channels' forward rate per second at 200, 300 and 400 °C": {"ωB97M-V": [-11.9, -8.1, -5.5], "PBE0-D3(BJ)": [-11.1, -7.5, -4.9], "r²SCAN-D4": [-10.5, -7.0, -4.5], "ωB97M(2)": [-12.1, -8.3, -5.6], "CCSD(T)": [-11.5, -7.8, -5.2]}}}}, "simulated_growth": {"about": "Simulated every 25 °C. Growth is the metal's atoms a nm² in the last cycle, and counts from 0.15. It's unlimited, as in chemical vapour deposition, if it's over 30 or if a dose of the precursor by itself still deposits over a quarter as much after 200 to 1,900 s of it, on the shared steps, which lack any traps or routes that this cycle's add. That deposit may then still be changing, by tenfold or more. What one reactant deposits otherwise is named at about that share, and etching is a net loss of the metal. Such rates assume an endless supply of gas. Self-limited growth needn't be saturated, since the cycle may clear the residues that stop a reactant by itself. A window is where growth is self-limited, the metal's share of the deposit is within 9 at.% of the film's, the precursor doesn't go on depositing with its residues, and no foreign solid is named. One is named only if it's favoured at the end of every dose (in unlimited growth, of the precursor's), among the elements and the incomplete set of compounds, nearly all binary, that were calculated. The face also has to hold over one atom a nm² of each of its foreign elements, even if only in whole ligands, so a solid may be favoured within a window too. Of several, the one that gains most for each of its atoms is named, though another may be more stable. Wherever growth passed those tests as self-limited, up to five cycles were also run with the precursor's dose 100 times as long, and likewise with that of any co-reactant with Al or Zn. The precursor's part of a deposit is its metal, and that co-reactant's is all the rest. Unless that part was then under 4.5 atoms a nm², or under 7.5 times the usual growth, whole runs followed with the dose 10 and 100 times as long, and one that swings gives its mean. A rise from one length to the next is steep if each usual dose's length adds over 0.15 atoms a nm², and over a quarter of the usual growth. Growth doesn't count as self-limited where that part passes 45 atoms a nm² (80 for the precursor on a metal, with a co-reactant of Si or B, or with one of Al or Zn where the precursor alone deposits under 0.15) with or after a steep rise, even if it then levels off. Where the hundredfold dose gave under 45, but over 13.5 and over 22.5 times the usual growth, a dose 1,000 times as long was run too, which counts only if its own rise is steep. All those runs start from the clean face, which a longer dose can poison sooner, so a rise can be missed. The amounts are given up to 400 °C, and not for the further runs. All four functionals put every checked deposition from a halide, a carbonyl or RuO4 too far uphill, by about half of its enthalpy's mean size, so a lack of growth, or etching, may be false even where they agree.", "doubt": "Its outcome depends on steps whose tops weren't found. As the precursor lands, a ligand already lets go of much of its hold on the metal, so its binding includes that, and its first barriers aren't those of the whole molecule. Whether a search finds such a form is partly chance, and can make similar precursors' binding differ by over 2 eV. The precursor's carbon has no sink in the model's main runs, so any that stays shuts the face, and limits the growth by assumption. A lack of deposition by the precursor alone, or a window's upper end, is therefore no sign that it's stable. In the other limit, if its carbon can also become graphite with no barrier, which may be too easy, the precursor alone first goes on depositing at 450 °C in rev-vdW-DF2. Only bare C atoms and chains become graphite, so any other fragments can jam the face, and delay that by over 100 K. Whether rev-vdW-DF2 has a window rests on which adsorbates are assumed to crowd each other.", "rev-vdW-DF2": {"outcomes": {"50 to 100 °C": "no growth of Rh, with solid C favoured", "125 to 175 °C": "self-limited growth, with solid C favoured", "200 to 625 °C": "self-limited growth", "650 °C": "unlimited growth, with solid C favoured"}, "°C": [100, 150, 200, 250, 300, 350, 400], "Rh in a cycle": [0, 0.94, 2.6, 2.3, 2.3, 2.5, 2.5], "Rh from the precursor alone, with no sink for its carbon": [0, 0, 0, 0, 0, 0, 0.0073], "Rh from the precursor alone, if its residues can form solids, and its carbon graphite, with no barrier": [0, 0, 0, 0, 0.0086, 0, 0], "still_changing_in_the_last_cycle": "125 °C", "C left in broken ligands by its first dose": [12, 13, 14, 15, 15, 16, 16], "at_100_°C_where_the_cycles_give_no_growth": {"left_on_each_nm2": {"O*": 8.6, "CCHC*": 3.9, "CHCHC*": 0.98, "CHCCH*": 0.49}, "most_limiting_step": "The face is still slowly filling with C, of which the doses remove less than they bring."}}, "r²SCAN+rVV10": {"outcomes": {"50 to 175 °C": "no growth of Rh, with solid C favoured", "200 to 225 °C": "self-limited growth, with solid C favoured", "250 to 625 °C": "self-limited growth", "650 °C": "unlimited growth, with solid C favoured"}, "°C": [100, 150, 200, 250, 300, 350, 400], "Rh in a cycle": [0, 0, 0.98, 3.1, 2.7, 2.4, 2.4], "Rh from the precursor alone, with no sink for its carbon": [0, 0, 0, 0, 0, 0, 0], "Rh from the precursor alone, if its residues can form solids, and its carbon graphite, with no barrier": [0, 0, 0, 0, 0.011, 0, 0], "earlier_cycles_that_did_grow_where_the_last_doesn't,_if_ten_or_more": {"175 °C": 14}, "C left in broken ligands by its first dose": [15, 15, 15, 16, 17, 17, 18], "at_175_°C_where_the_cycles_give_no_growth": {"left_on_each_nm2": {"O*": 7.6, "CCHC*": 4.4, "CHCCH*": 0.71, "CHCHC*": 0.23}, "most_limiting_step": "None was confirmed. Making Rh(CH2CHCHCH)(Cp)* → Rh(Cp)* + CH2CHCHCH* ten times faster both ways raises the growth a few cycles later from 2.3e-05 to 3.5e-05, the most of 35 tried that pile up no residue, but that gain fades. Over the last 20 of 200 more cycles the mean growth is 1.8e-05 with that haste, and 1.8e-05 without. No other step was followed so long."}}, "optB88-vdW": {"outcomes": {"50 to 100 °C": "no growth of Rh, with solid C favoured", "125 to 200 °C": "self-limited growth, with solid C favoured", "225 to 575 °C": "self-limited growth", "600 to 650 °C": "unlimited growth, with solid C favoured"}, "°C": [100, 150, 200, 250, 300, 350, 400], "Rh in a cycle": [0, 0.33, 2.7, 3.0, 3.0, 3.0, 2.9], "Rh from the precursor alone, with no sink for its carbon": [0.015, 0, 0, 0, 0, 0, 0.0091], "Rh from the precursor alone, if its residues can form solids, and its carbon graphite, with no barrier": [0.015, 0, 0, 0, 0.0079, 0, 0], "still_changing_in_the_last_cycle": "125 °C", "C left in broken ligands by its first dose": [7.2, 12, 13, 14, 14, 14, 14], "at_100_°C_where_the_cycles_give_no_growth": {"left_on_each_nm2": {"O*": 9.4, "CCHC*": 2.8, "CHCCH*": 0.79, "CHCHC*": 0.72}, "most_limiting_step": "H* + O* → OH*, in the dose and purge of H2O2. Its barrier on the bare face is 1.30 eV. Made ten times faster both ways, it raises the growth a few cycles later from 0.001 to 0.0055, the most of 4 tried that pile up no residue. Over the last 20 of 200 more cycles the mean growth is 0.0024 with that haste, and 0.00083 without."}}, "RPBE": {"outcomes": {"50 to 200 °C": "no growth of Rh, with solid C favoured", "225 to 275 °C": "self-limited growth, with solid C favoured", "300 to 550 °C": "self-limited growth", "575 °C": "no growth of Rh", "600 to 650 °C": "etching"}, "°C": [100, 150, 200, 250, 300, 350, 400], "Rh in a cycle": [0, 0.012, 0.14, 0.85, 1.5, 1.5, 1.3], "Rh from the precursor alone, with no sink for its carbon": [0, 0, 0, 0, 0, 0, 0], "Rh from the precursor alone, if its residues can form solids, and its carbon graphite, with no barrier": [0, 0, 0, 0.0086, 0, 0.059, 1.7], "earlier_cycles_that_did_grow_where_the_last_doesn't,_if_ten_or_more": {"200 °C": 13}, "C left in broken ligands by its first dose": [4.3, 8.5, 9.8, 11, 10, 8.9, 7.5], "at_200_°C_where_the_cycles_give_no_growth": {"left_on_each_nm2": {"O*": 6.7, "CCHC*": 2.4, "C*": 1.8, "CH*": 0.14}, "most_limiting_step": "CHCHC* + C* → CCHCHC*, in the dose and purge of H2O2. Its barrier on the bare face is 0.99 eV. Made ten times faster both ways, it raises the growth a few cycles later from 0.14 to 0.26, the most of 27 tried that pile up no residue. Over the last 20 of 200 more cycles the mean growth is 0.26 with that haste, and 0.14 without."}}, "rev-vdW-DF2, if every adsorbate crowds every other": {"50 to 275 °C": "no growth of Rh, with solid C favoured", "300 to 350 °C": "self-limited growth, with solid C favoured", "375 to 400 °C": "no growth of Rh, with solid RhO2 favoured", "425 to 600 °C": "self-limited growth", "625 to 650 °C": "unlimited growth, with solid C favoured"}}, "one_simulated_cycle": {"about": "Cycle 3 of rev-vdW-DF2's simulation at 300 °C, on each nm². Only the largest amounts are given.", "doses": [{"dose": "Rh(CH2CHCHCH2)Cp", "gases_given_off_less_taken_up": {"H2(g)": 6.7, "CO(g)": 2.5, "Rh(CH2CHCHCH2)Cp(g)": -2.3, "CO2(g)": 1.6, "H2O(g)": 1.6, "CpH(g)": 0.3, "CH2CHCHCH2(g)": 0.044}, "left_after_its_purge": {"CCHC*": 2.4, "O*": 1.2, "CCHCHCHC*": 0.82, "CCHCHC*": 0.79}}, {"dose": "H2O2", "gases_given_off_less_taken_up": {"H2O(g)": 98, "H2O2(g)": -98, "O2(g)": 30, "CO2(g)": 15, "H2(g)": 2.2}, "left_after_its_purge": {"O*": 8.6}}]}, "simulated_window_up_to_400_°C": {"rev-vdW-DF2": "200 to 400 °C", "r²SCAN+rVV10": "250 to 400 °C", "optB88-vdW": "225 to 400 °C", "RPBE": "300 to 400 °C", "agreement": "All have one, and share 300 to 400 °C.", "rev-vdW-DF2, if every adsorbate crowds every other": "none", "rev-vdW-DF2, if the steps whose tops weren't found have no barrier": "225 to 400 °C", "what the precursor's own deposition leaves of each window if its carbon can also become graphite with no barrier": {"rev-vdW-DF2": "200 to 400 °C", "r²SCAN+rVV10": "250 to 400 °C", "optB88-vdW": "225 to 400 °C", "RPBE": "300 to 375 °C"}, "caveat": "Within rev-vdW-DF2's window, a long dose of the precursor by itself favours solid C. It might go on decomposing on that solid, which the model can't show, so a real window may end far lower.", "solids_within_a_cycle": "At 300 °C rev-vdW-DF2 favours solid C after Rh(CH2CHCHCH2)Cp, by 0.91 eV an atom; and RhO2 after H2O2, by 0.09 eV an atom. The model keeps such atoms on top, for another dose to remove, so a real film may be less pure, or that solid.", "self-limited growth, without the window's other conditions": {"rev-vdW-DF2": "125 to 400 °C", "r²SCAN+rVV10": "200 to 400 °C", "optB88-vdW": "125 to 400 °C", "RPBE": "225 to 400 °C"}}}